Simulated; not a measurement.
{"formula": "Mg6AgSn5", "space_group": "Cmmm", "property": "relaxed structure and formation energy", "method": {"name": "r²SCAN", "program": "dft", "known_error": "On alloys and other crystals with few anions or none in our tests, it missed measured formation enthalpies by 0.05 eV per atom and volumes by 1.5% on average. Its competing phases and elements may have used any of our builds. Put on one zero, their energies agreed within 0.13 meV per atom in nine of ten, but about one magnetic run in fifty ended in another state."}, "notes": ["The values with spin–orbit coupling rest on a further run, with no atom moved. All the others leave it out.", "The hull is built from a list of measured and predicted phases of these elements, in the same method. Most of those were relaxed by a learned potential and then loosely by DFT, which in a few left the potential's cell as it was.", "In our tests the cohesive energies of 22 transition metals missed by 0.4 eV per atom on average, and a compound carries its elements' errors in proportion.", "The states at the Fermi level are averaged over about 0.1 eV.", "A label such as Mg1 counts that element's sites, in the structure's order.", "The formation energy is relative to hcp Mg, fcc Ag and grey Sn.", "Our list of phases has no other structure of this formula, so none was compared.", "r²SCAN puts grey tin, the reference for Sn, about 0.1 eV per atom too far below white tin, the metal (against the real difference in Mehl et al., arXiv:2010.07168). So a metal's formation energy can be about 0.1 eV too high for each Sn atom, as our fit to measured intermetallics also finds, with a wide scatter. That changes its energy above the hull only where elemental Sn is a competing phase."], "values": {"formation_energy_eV_per_atom": -0.06, "energy_above_hull_meV_per_atom": 141, "cohesive_energy_eV_per_atom": 2.51, "band_gap_eV": 0.0, "states_at_fermi_level_per_eV_per_atom": 0.33, "unenhanced_sommerfeld_coefficient_mJ_per_K2_per_mol_of_atoms": 0.78, "density_g_per_cm3": 5.13, "volume_Å3_per_atom": 22.83, "magnetic_order": "none", "formation_energy_with_spin_orbit_eV_per_atom": -0.06, "band_gap_with_spin_orbit_eV": 0.0, "states_at_fermi_level_with_spin_orbit_per_eV_per_atom": 0.33, "dimensions_of_bonding": 3, "is_polar": false, "nearest_neighbours_Å": {"Mg–Ag": 2.95, "Mg–Sn": 3.0}, "neighbours": {"Mg1": "2 Ag at 3.09 Å, 6 Sn (2 at 3.10, 2 at 3.13 and 2 at 3.33 Å) and 6 Mg (1 at 3.20, 1 at 3.22 and 4 at 3.64 Å)", "Mg2": "1 Ag at 2.95 Å, 7 Sn at 3.00 to 3.26 Å and 4 Mg (1 at 3.13, 1 at 3.29 and 2 at 3.64 Å)", "Ag": "8 Mg (4 at 2.95 and 4 at 3.09 Å) and 2 Sn at 3.21 Å", "Sn1": "8 Mg (4 at 3.00 and 4 at 3.10 Å) and 2 Ag at 3.21 Å", "Sn2": "8 Mg (4 at 3.08, 2 at 3.13 and 2 at 3.26 Å) and 2 Sn at 3.22 Å", "Sn3": "8 Mg (2 at 3.12, 4 at 3.14 and 2 at 3.33 Å) and 4 Sn (2 at 3.22 and 2 at 3.47 Å)"}, "lowest_mixture_of_other_formulas": [{"formula": "Mg2Sn", "space_group": "Fm-3m", "share_of_atoms": 0.625, "formation_energy_eV_per_atom": -0.26, "structure_is_from": "the Materials Project"}, {"formula": "MgAgSn", "space_group": "F-43m", "share_of_atoms": 0.25, "formation_energy_eV_per_atom": -0.153, "structure_is_by_analogy": true}, {"formula": "Sn", "share_of_atoms": 0.125}], "energy_above_that_mixture_meV_per_atom": 141}, "structure": {"cell": {"a": 5.295, "b": 16.117, "c": 6.422}, "sites": [["Mg", "4k", 0, 0, 0.249], ["Mg", "8n", 0, 0.3447, 0.2437], ["Ag", "2b", 0.5, 0, 0], ["Sn", "2c", 0.5, 0, 0.5], ["Sn", "4i", 0, 0.1672, 0], ["Sn", "4j", 0, 0.1805, 0.5]], "relaxed_in": "r²SCAN", "before_relaxation": {"source": "a calculated one from the Alexandria database", "space_group": "Cmmm", "cell": {"a": 5.222, "b": 15.289, "c": 6.984}, "sites": [["Mg", "4k", 0, 0, 0.2424], ["Mg", "8n", 0, 0.3396, 0.2383], ["Ag", "2b", 0.5, 0, 0], ["Sn", "2c", 0.5, 0, 0.5], ["Sn", "4i", 0, 0.1645, 0], ["Sn", "4j", 0, 0.169, 0.5]]}}, "notes_on_the_results": {"notes": ["DFT reaches this structure both by itself and after a learned potential has taken the relaxation's first steps. No distortion of lower symmetry was looked for, except any that an order of spins or orbitals brings, so the crystal may be unstable against one.", "No moments survive from a start with parallel spins."]}, "run_times": {"relaxation_and_ground_state": ["The learned potential PET-MAD, first guess at the structure, which DFT may not use (12 atoms): 13 s on 4 vCPUs (AMD EPYC).", "r²SCAN single point, 6 runs (12 atoms): from 14 s (144 k-points, light settings) to 27 s (48 k-points, spin-polarised) on 4 vCPUs (AMD EPYC), summing to 2.2 min.", "r²SCAN single point, 2 runs (12 atoms, 320 k-points): 9 to 10 s each on 16 vCPUs (AMD EPYC).", "r²SCAN relaxation, 4 runs (12 atoms): from 19 s (144 k-points, 9 steps) to 37 s (320 k-points, 13 steps) on 16 vCPUs (AMD EPYC), summing to 99 s.", "r²SCAN relaxation (12 atoms, 60 k-points, 7 steps): 22 s on 4 vCPUs (AMD EPYC).", "r²SCAN single point with band energies (12 atoms, 162 k-points, bands at 152 k-points): 15 s on 16 vCPUs (AMD EPYC).", "r²SCAN single point with density of states (12 atoms, 72 k-points, 576-point k-mesh for the density of states): 10 s on 16 vCPUs (AMD EPYC).", "r²SCAN+SOC single point with density of states (12 atoms, 72 k-points, 576-point k-mesh for the density of states): 25 s on 16 vCPUs (AMD EPYC).", "Together these used 56 vCPU-minutes."]}}